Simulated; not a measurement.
{"what": "Decomposition of ZrBr4 in the gas", "formula": "ZrBr4", "about": "The first step by which one uncharged molecule falls into two, in the gas, which competes with atomic layer deposition. Routes of several steps, chains of radicals, reactions between molecules and those on surfaces weren't searched, and any of them can be far faster. The molecule is a precursor, a co-reactant or a possible by-product of a cycle that deposits a conductor, and may never have been made. Formulas show which atoms are joined, and no multiple bonds.", "method": {"program": "The DFT code, in Gaussian basis sets, with all electrons and scalar relativity (X2C), but for the values that are marked as in plane waves.", "search": "The learned potential OrbMol-v2 searched each species' shapes, conformers and spins. It also ranked the breaking of every bond outside a ring, and the usual eliminations, in which an atom or group moves through a ring of up to six to another that then leaves. It sought the saddles of up to six with low products. DFT followed the loss of each ligand from a metal, and what the potential found likeliest of the rest. Retro-ene steps, those that break two bonds of a ring, and most within one alkyl group weren't searched.", "structures": "The lowest few forms of each low spin, and the saddles, were relaxed in PBE0-D3(BJ), which also gave the harmonic vibrations. That used x2c-TZVPPall on C and H, and the energies' basis on other atoms.", "energies": "Single points on those structures, each with a search for lower electronic states, in x2c-TZVPPall (quadruple zeta from K on) with added diffuse functions, and with no counterpoise correction. Open shells are unrestricted, and so is a singlet where that lowers it. Each species has the spin that is lowest in ωB97M-V, which is the main method, and a saddle has the molecule's. ωB97M(2) is a double hybrid, which can fail badly for a partly filled d shell.", "CCSD(T)": "On restricted Hartree–Fock orbitals, in x2c-TZVPPall, plus MP2's change on going to x2c-QZVPPall with added diffuse functions. Hf to Hg instead have cc-pwCVTZ-PP and cc-pwCVQZ-PP, with core potentials. The valence is correlated, with any shells just under it. It isn't extrapolated to a complete basis.", "plane_waves": "Four functionals that are used on metals' surfaces are shown for comparison, and enter no rate. They are PAW single points on the same structures and spins, with 10 Å or more between periodic images, and cutoffs centred on 510 or 570 eV. RPBE has no dispersion, and optB88-vdW is close kin to rev-vdW-DF2, so their agreement shows little.", "thermal_terms": "An ideal gas of rigid rotors with unscaled harmonic vibrations, in one conformer. The entropy of modes under about 100 cm⁻¹ is damped by Grimme's formula. All the methods share these terms, and the spin–orbit shift.", "charges_and_bond_orders": "Intrinsic charges come from the DFT code's own form of intrinsic atomic orbitals, and bond orders are Wiberg–Mayer indices in similar orbitals.", "rates": "A channel with a saddle has transition-state theory's rate, with no tunnelling. One without is a rough ceiling, as no path was calculated: the equilibrium constant, times the rate at which its products would rejoin at every collision of hard spheres 5 Å across. That ceiling and kT/h cap every channel. A barrier to rejoining, a change of spin or the need to line up can make the real rate lower by powers of ten. Each is then slowed to 100 Pa of N2 by Lindemann and Hinshelwood's formula, with strong collisions and harmonic states. They're forward rates alone, and an error of 10 kJ/mol changes one 8-fold at 300 °C. The shared entropies' error can be tenfold too, and isn't in the spread."}, "check_against_measurements": "On 30 measured transition metals' bond enthalpies (nearly all to F, Cl or methyl, and none of them to Zr or Hf), ωB97M-V is off by a mean of 18 kJ/mol (4.8%), and passes the marks that were set beforehand. On 19 measured enthalpies of splitting dimers (halides of Li, Na, K, Al, Ga, In, Sn and Fe, and Al2Me6), ωB97M-V is off by a mean of 5 kJ/mol (3.1%), and passes the marks that were set beforehand. Its cases on iron's chlorides hadn't all given a value. Those had too few cases like this molecule's fastest channel to check it. Against 5 measured rates of silanes' and aluminium alkyls' eliminations at high pressure, the rates were off by a mean factor of 18.1 in ωB97M-V, 19.8 in PBE0-D3(BJ) and 86.0 in r²SCAN-D4. As free-energy barriers, in ωB97M-V, 8 differences between them of over 0.2 eV (0.68 on average) were 29% off, and 100% had the right sign. So ωB97M-V missed our pass mark (tenfold, with differences under 50% off and 85% right in sign). No transition metal's rate was checked, nor the slowing at low pressure.", "searched": {"starts_of_the_molecule": 20, "channels_ranked_by_the_learned_potential": 2, "saddles_sought": 0, "saddles_that_it_found": 0}, "channels": [{"reaction": "ZrBr4 → ZrBr3 + Br", "how": "a ligand leaves the metal", "products_less_the_molecule": {"enthalpy_at_298_K_kJ_per_mol": {"ωB97M-V": 391.9, "PBE0-D3(BJ)": 405.1, "r²SCAN-D4": 413.0, "ωB97M(2)": 406.5, "CCSD(T)": 406.3}, "agreement": "They agree on its sign, and span 21 kJ/mol, or 5% of ωB97M-V's.", "the_same_in_plane_waves": {"rev-vdW-DF2": 417.2, "r²SCAN+rVV10": 416.0, "optB88-vdW": 415.1, "RPBE": 383.7}, "spin–orbit_shift_within_those_kJ_per_mol (self-consistent two-component PBE0's)": -15.5, "PBE0-D3(BJ)_entropy_at_298_K_and_1_bar_J_per_mol_K": 148}, "ceiling_on_the_forward_rate_at_300_°C": {"log10_per_s_in_100_Pa_of_N2": {"ωB97M-V": -18.9, "PBE0-D3(BJ)": -20.0, "r²SCAN-D4": -20.7, "ωB97M(2)": -20.1, "CCSD(T)": -20.1}, "in_ωB97M-V": {"at_high_pressure": {"log10_per_s": -18.2, "Arrhenius_energy_kJ_per_mol": 392, "log10_of_the_prefactor_per_s": 17.5}, "log10_of_the_share_of_10_Pa_of_this_reactant_that_this_step_alone_would_split_at_equilibrium": -11.9}}}], "oligomers": {"Zr2Br8 → 2 ZrBr4": {"enthalpy_at_298_K_kJ_per_mol": {"ωB97M-V": 34.4, "PBE0-D3(BJ)": 34.7, "r²SCAN-D4": 22.8, "ωB97M(2)": 37.9}, "agreement": "They agree on its sign, and span 15 kJ/mol, or 44% of ωB97M-V's.", "the_same_in_plane_waves": {"rev-vdW-DF2": 19.0, "r²SCAN+rVV10": 31.0, "optB88-vdW": 24.9, "RPBE": -33.7}, "PBE0-D3(BJ)_entropy_at_298_K_and_1_bar_J_per_mol_K": 150}, "log10_of_the_share_of_formula_units_that_are_single_in_10_Pa": {"100 °C": {"ωB97M-V": 0.0, "PBE0-D3(BJ)": 0.0, "r²SCAN-D4": 0.0, "ωB97M(2)": 0.0}, "200 °C": {"ωB97M-V": 0.0, "PBE0-D3(BJ)": 0.0, "r²SCAN-D4": 0.0, "ωB97M(2)": 0.0}, "300 °C": {"ωB97M-V": 0.0, "PBE0-D3(BJ)": 0.0, "r²SCAN-D4": 0.0, "ωB97M(2)": 0.0}, "400 °C": {"ωB97M-V": 0.0, "PBE0-D3(BJ)": 0.0, "r²SCAN-D4": 0.0, "ωB97M(2)": 0.0}}}, "these_channels_together": {"conditions": "10 Pa of the vapour in 100 Pa of N2. In ωB97M-V at 300 °C the fastest is ZrBr4 → ZrBr3 + Br, which has only a ceiling. Each channel is weighted by the share of the formula units that are in its reactant.", "fastest_of_them_at_300_°C": "the same in every method", "log10_of_the_ceiling_on_the_forward_rate_per_s": {"100 °C": {"ωB97M-V": -37.4, "PBE0-D3(BJ)": -39.3, "r²SCAN-D4": -40.4, "ωB97M(2)": -39.5, "CCSD(T)": -39.4}, "200 °C": {"ωB97M-V": -26.1, "PBE0-D3(BJ)": -27.4, "r²SCAN-D4": -28.3, "ωB97M(2)": -27.6, "CCSD(T)": -27.6}, "300 °C": {"ωB97M-V": -18.9, "PBE0-D3(BJ)": -20.0, "r²SCAN-D4": -20.7, "ωB97M(2)": -20.1, "CCSD(T)": -20.1}, "400 °C": {"ωB97M-V": -14.0, "PBE0-D3(BJ)": -14.9, "r²SCAN-D4": -15.5, "ωB97M(2)": -15.0, "CCSD(T)": -15.0}}, "spread_across_methods_in_powers_of_ten": {"100 °C": 2.9, "200 °C": 2.2, "300 °C": 1.8, "400 °C": 1.5}, "°C_at_which_the_ceiling_on_the_forward_rate_reaches_0.01_per_s": {"ωB97M-V": "over 800", "PBE0-D3(BJ)": "over 800", "r²SCAN-D4": "over 800", "ωB97M(2)": "over 800", "CCSD(T)": "over 800"}, "°C_at_which_ZrBr4 → ZrBr3 + Br_alone_would_split_1%_of_10_Pa_of_its_reactant_at_equilibrium": {"ωB97M-V": "over 800", "PBE0-D3(BJ)": "over 800", "r²SCAN-D4": "over 800", "ωB97M(2)": "over 800", "CCSD(T)": "over 800"}}, "species": [{"species": "ZrBr4", "spin_in_ωB97M-V": "singlet", "in_PBE0-D3(BJ)": {"ligands": [{"ligand": "Br", "count": 4, "distances_Å": {"Zr–Br": [2.462]}, "summed_bond_order": 1.11, "intrinsic_charge_e": -0.27}], "centre's_charge_e": {"intrinsic": 1.09, "Bader": 2.21}, "dipole_moment_D": 0.0, "highest_filled_level_eV": -8.85, "orbital_gap_eV": 6.05, "zero_point_energy_kJ_per_mol": 9.1, "entropy_at_298_K_J_per_mol_K": 397, "atoms_Å": "Zr 0.000 0.000 0.000; Br 0.882 -1.950 -1.218; Br -2.341 0.389 -0.658; Br 0.113 -0.425 2.423; Br 1.348 1.987 -0.547"}}, {"species": "Zr2Br8", "spin_in_ωB97M-V": "singlet", "in_PBE0-D3(BJ)": {"ligands": [{"ligand": "Br", "count": 4, "distances_Å": {"Zr–Br": [2.474]}, "summed_bond_order": 1.1, "intrinsic_charge_e": -0.27}, {"ligand": "Br", "count": 2, "distances_Å": {"Zr–Br": [2.453]}, "summed_bond_order": 1.17, "intrinsic_charge_e": -0.24}, {"ligand": "Br, bridging", "count": 2, "distances_Å": {"Zr–Br": [2.664, 2.794]}, "summed_bond_order": 1.05, "intrinsic_charge_e": -0.29}], "distances_from_the_first_centre_to_the_others_Å": [4.134], "first_centre's_charge_e": {"intrinsic": 1.06, "Bader": 2.23}, "atoms_Å": "Zr 0.000 0.000 0.000; Br -2.227 1.019 -0.350; Br 1.426 0.292 -1.975; Br 0.693 2.483 1.078; Br -0.660 -2.383 -0.136; Zr 2.842 1.724 2.457; Br 3.207 0.963 4.784; Br 4.662 0.979 0.991; Br 1.401 -0.651 2.171; Br 3.331 4.131 2.779"}}, {"species": "ZrBr3", "spin_in_ωB97M-V": "doublet", "spins_relaxed_in_DFT": ["doublet"], "in_PBE0-D3(BJ)": {"ligands": [{"ligand": "Br", "count": 3, "distances_Å": {"Zr–Br": [2.473]}, "summed_bond_order": 1.07, "intrinsic_charge_e": -0.32}], "centre's_charge_e": {"intrinsic": 0.97, "Bader": 1.81}, "atoms_Å": "Zr 0.000 0.000 0.000; Br 1.949 0.948 -1.191; Br 0.138 -2.258 0.998; Br -2.088 1.310 0.194"}}, {"species": "Br", "spin_in_ωB97M-V": "doublet"}], "relaxed_again_in_plane_waves": {"method": "From the same search, relaxed in rev-vdW-DF2 with the spin held, and with vibrations by finite differences. Its entropy is harmonic, at 1 bar, with softer modes raised to 50 cm⁻¹.", "species": [{"species": "ZrBr4", "in_rev-vdW-DF2": {"spin": "singlet", "entropy_at_298_K_J_per_mol_K": 417, "wavenumbers_cm⁻¹_(imaginary_as_negative)": "59 59 69 69 69 221 307 307 307"}}, {"species": "Zr2Br8", "in_rev-vdW-DF2": {"spin": "singlet", "entropy_at_298_K_J_per_mol_K": 675, "wavenumbers_cm⁻¹_(imaginary_as_negative)": "3 14 15 38 47 55 59 68 72 76 76 81 91 105 137 141 188 191 257 272 276 296 302 306"}}]}, "run_times": ["search over shapes, conformers and spins, with the learned potential OrbMol-v2, 3 runs (4 to 10 atoms): 22 to 98 s each on 4 vCPUs (AMD EPYC, Intel Xeon).", "rev-vdW-DF2 relaxations and vibrations in plane waves, in the DFT code (5 atoms): 465 s on 8 vCPUs (AMD EPYC).", "single points in four functionals in plane waves, in the DFT code, 4 runs (1 to 5 atoms): 210 to 390 s each on 8 vCPUs (AMD EPYC, Intel Xeon).", "rev-vdW-DF2 relaxations and vibrations in plane waves, in the DFT code (10 atoms): 1,191 s on 16 vCPUs (AMD EPYC).", "single points in four functionals in plane waves, in the DFT code, 2 runs (10 atoms): 94 to 127 s each on 16 vCPUs (AMD EPYC).", "PBE0-D3(BJ) relaxations and vibrations, in the DFT code (5 atoms): 1,147 s on 8 vCPUs (Intel Xeon).", "single points in four functionals, with PBE0's charges and bond orders, in the DFT code (5 atoms): 259 s on 8 vCPUs (Intel Xeon).", "survey of the ways to fall apart, with the learned potential OrbMol-v2 (5 atoms): 20 s on 4 vCPUs (AMD EPYC).", "PBE0 single points without and with spin–orbit coupling, in the DFT code, 3 runs (2 to 5 atoms): 3 to 168 s each on 4 vCPUs (AMD EPYC, Intel Xeon).", "CCSD(T) in a triple-zeta basis, and MP2 in a quadruple-zeta one, in the DFT code, 2 runs (4 to 5 atoms): 151 to 259 s each on 16 vCPUs (AMD EPYC, Intel Xeon).", "PBE0-D3(BJ) relaxations and vibrations, in the DFT code (10 atoms): 1,798 s on 16 vCPUs (AMD EPYC).", "single points in four functionals, with PBE0's charges and bond orders, in the DFT code (10 atoms): 200 s on 16 vCPUs (AMD EPYC).", "PBE0 single points without and with spin–orbit coupling, in the DFT code (10 atoms): 156 s on 8 vCPUs (Intel Xeon).", "CCSD(T), not tried on CPUs once it had given no value on a GPU: 1 s on 4 vCPUs (AMD EPYC).", "PBE0-D3(BJ) relaxations and vibrations, in the DFT code, 2 runs (1 to 4 atoms): 6 to 4,388 s each on 4 vCPUs (AMD EPYC, Intel Xeon).", "single points in four functionals, with PBE0's charges and bond orders, in the DFT code, 2 runs (1 to 4 atoms): 5 to 491 s each on 4 vCPUs (AMD EPYC, Intel Xeon).", "CCSD(T) in a triple-zeta basis, and MP2 in a quadruple-zeta one, in the DFT code (1 atoms): 4 s on 4 vCPUs (AMD EPYC)."]}